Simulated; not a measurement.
{"formula": "ZrRh2", "space_group": "P6_3/mmc", "property": "orbital make-up of the electronic states", "method": {"name": "r²SCAN, with Löwdin's projections of the states", "program": "our DFT code", "known_error": "In our tests on 61 crystals, our DFT code and VASP agreed within 0.05 eV on a centre and 1 point on a share nine times in ten, but another choice of orbitals often changes a share by 10 to 60% of itself, and typically moves a centre by 0.1 eV, or by 0.3 for an early metal's d and 0.7 for a metal's p."}, "notes": ["Our DFT code projects the states on free atoms' orbitals, made orthogonal by Löwdin's method, and our own script averages over energy, so counts and shares are approximate.", "A shell's centre is the mean energy of the middle 80% of its filled states, over all its element's atoms, and its marks are the means around their 10% and 90% points. Its count includes its share of the bonds, so a formally empty shell has one too.", "Energies are from the Fermi level, and states are counted down to −12 eV, or −17 for Zr 4d. A shell may have gaps between its marks, so its centre is a mean and needn't be a level. Weight in a distant band can pull a mark far out, and the centre too.", "Densities of states are of both spins, and are converged to about 5%, except beside narrow peaks and in dips. Those at the Fermi level are averaged over about 0.1 eV, so beside a steep edge they take in its tail.", "The rest of the states lies in shells that aren't named, such as most elements' outer s, or in no orbital, as between the atoms. Most metals' empty p shells aren't projected on, so their neighbours' counts and shares take in part of that weight."], "structure": {"cell": {"a": 4.485, "c": 5.525}, "sites": [["Zr", "2c", "1/3", "2/3", 0.25], ["Rh", "2a", 0, 0, 0], ["Rh", "2d", "1/3", "2/3", 0.75]], "relaxed_in": "r²SCAN", "starting_structure": "a calculated one from the Alexandria database"}, "values": {"filled_shells": {"Zr 4d": {"electrons_per_atom": 2.8, "centre_eV": -3.05, "lower_mark_eV": -4.8, "upper_mark_eV": -0.9}, "Rh 4d": {"electrons_per_atom": 8.3, "centre_eV": -2.7, "lower_mark_eV": -4.5, "upper_mark_eV": -1.0}}, "states_at_the_fermi_level_per_eV_per_atom": 0.52, "mean_states_per_eV_per_atom_in_ranges_from_the_fermi_level": {"−1.5 to 0 eV": 1.0, "−0.3 to 0 eV": 0.47, "0 to 0.3 eV": 0.63, "0 to 1.5 eV": 0.61}, "shares_at_the_fermi_level_percent": {"Rh 4d": 70, "Zr 4d": 16, "the rest": 14}, "states_at_the_fermi_level_per_eV_per_atom_of_its_element": {"Zr 4d": 0.25, "Rh 4d": 0.55}}, "ground_state": {"method": "r²SCAN", "program": "our DFT code", "energy_above_hull_meV_per_atom": 38, "magnetic_order": "none"}, "notes_on_the_results": {"notes": ["Within 1.5 eV of the Fermi level the density of states, per eV and atom and averaged over about 0.1 eV, is highest (2.40) at the lower end of that range. Within 1.5 eV of the Fermi level it is lowest (0.34) at +1.10 eV.", "The remaining notes are on the crystal's structure and ground state.", "Another structure of this formula, one from OQMD in space group Pnma, lies 16 meV per atom below the crystal."]}, "run_times": {"this_property": ["Our DFT code, r²SCAN single point with density of states (6 atoms, 567 k-points, 3,468-point k-mesh for the density of states): 23 s on 4 vCPUs (AMD EPYC)."]}}